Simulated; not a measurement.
{"series": "Loss of py from MCl5(py) as a neutral molecule, in the gas", "what_changes": "the central atom, M", "about": "These values are gathered from the members' own records, and the series may have further members that aren't given here. A pair of members is compared in the methods that have both. The methods disagree on it if two put it in opposite orders, each by more than any stated margin, and it's otherwise too close to tell if one is within that margin. Signs are counted likewise. A percentage is null where the mean size is within the margin. Agreement between methods doesn't show that they're right.", "quantities": [{"quantity": "the reaction's enthalpy at 298 K, in kJ/mol", "methods_and_checks": ["Single points, in Gaussian bases, on PBE0-D3(BJ) structures, with shared vibrational and spin–orbit terms. CCSD(T) is in a triple-zeta basis, with MP2's correction to quadruple zeta. A member may never have been made. The check that follows covers only the members that are marked as within it. On 25 measured binding enthalpies of neutral ligands (mostly CO on transition metals, and amines and ethers on group 13), ωB97M-V is off by a mean of 13 kJ/mol (12%), and misses the marks that were set beforehand."], "members": [{"member": "NbCl5(py)", "ωB97M-V": 111.1, "PBE0-D3(BJ)": 106.6, "r²SCAN-D4": 104.7, "ωB97M(2)": 117.7, "CCSD(T)": 116.4}, {"member": "TaCl5(py)", "ωB97M-V": 121.9, "PBE0-D3(BJ)": 116.6, "r²SCAN-D4": 113.7, "ωB97M(2)": 128.2, "CCSD(T)": 125.4}, {"member": "MoCl5(py)", "note": "It's within the check.", "ωB97M-V": 106.2, "PBE0-D3(BJ)": 106.4, "r²SCAN-D4": 104.9, "ωB97M(2)": 115.7, "CCSD(T)": 113.2}, {"member": "WCl5(py)", "note": "It's within the check. WCl5 has a degenerate ground state, whose spin–orbit lowering (about 13 kJ/mol to first order) is treated only roughly, and may be missed in part or wholly. Every method shares that error.", "ωB97M-V": 122.6, "PBE0-D3(BJ)": 121.0, "r²SCAN-D4": 118.5, "ωB97M(2)": 131.1, "CCSD(T)": 127.2}], "agreement": {"margin": 4.0, "all methods": {"on_each_member's_sign": {"agree": 4, "disagree": 0}, "on_each_pair's_order": {"agree": 4, "disagree": 0, "too_close_to_tell": 2}}, "PBE0-D3(BJ) against ωB97M-V": {"on_each_member's_sign": {"agree": 4, "disagree": 0}, "on_each_pair's_order": {"agree": 4, "disagree": 0, "too_close_to_tell": 2}, "mean_difference": -2.8, "mean_absolute_difference_as_percent_of_the_mean_size": 2.5, "mean_absolute_difference_in_changes_between_members_as_percent_of_their_mean_size": 32.3}, "r²SCAN-D4 against ωB97M-V": {"on_each_member's_sign": {"agree": 4, "disagree": 0}, "on_each_pair's_order": {"agree": 4, "disagree": 0, "too_close_to_tell": 2}, "mean_difference": -5.0, "mean_absolute_difference_as_percent_of_the_mean_size": 4.3, "mean_absolute_difference_in_changes_between_members_as_percent_of_their_mean_size": 38.3}, "ωB97M(2) against ωB97M-V": {"on_each_member's_sign": {"agree": 4, "disagree": 0}, "on_each_pair's_order": {"agree": 4, "disagree": 0, "too_close_to_tell": 2}, "mean_difference": 7.72, "mean_absolute_difference_as_percent_of_the_mean_size": 6.7, "mean_absolute_difference_in_changes_between_members_as_percent_of_their_mean_size": 19.2}, "CCSD(T) against ωB97M-V": {"on_each_member's_sign": {"agree": 4, "disagree": 0}, "on_each_pair's_order": {"agree": 4, "disagree": 0, "too_close_to_tell": 2}, "mean_difference": 5.1, "mean_absolute_difference_as_percent_of_the_mean_size": 4.4, "mean_absolute_difference_in_changes_between_members_as_percent_of_their_mean_size": 18.7}}}, {"quantity": "the length of the bond that breaks, in Å", "methods_and_checks": ["Relaxed in PBE0-D3(BJ), in the DFT code. On 33 measured gas-phase bond lengths, PBE0-D3(BJ) is off by a mean of 0.009 Å (0.5%), and passes the marks that were set beforehand."], "members": [{"member": "NbCl5(py)", "PBE0-D3(BJ)": 2.375}, {"member": "TaCl5(py)", "PBE0-D3(BJ)": 2.347}, {"member": "MoCl5(py)", "PBE0-D3(BJ)": 2.295}, {"member": "WCl5(py)", "PBE0-D3(BJ)": 2.268}]}]}